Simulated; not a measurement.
{"step": "TaNBr* + H* → TaN* + HBr*", "face": "ε-TaN(10-11)", "about": "Part of a network of reactions for the thermal atomic layer deposition of TaN on itself. The slab was cut from the crystal at rev-vdW-DF2's lattice (a = 5.210, c = 2.913 Å), and is 9.2 Å thick, with its lowest 58% of atoms held and N outermost. In rev-vdW-DF2 it had the lowest surface energy of 12 endings with the film's own formula, of 4 low-index faces that aren't polar, each in its smallest cell. In rev-vdW-DF2's tests of this slab with Cl, CO and an adatom, a finer k-mesh than the energies' moved an energy of adsorption by up to 0.02 eV (0.7%), a wider cell (where the site was the same) by 0.006 eV (0.3%), and more held layers by 0.03 eV (1.1%), where the percentages are of those energies' mean size. Vibrations are taken on a rigid slab, so by the reduced mass the stretch of a bond to one of its N, other than H's, can be a quarter or more too low. The film is taken to be this form of the crystal, though it may grow in another, or be amorphous.", "method": "Plane-wave PAW DFT in our DFT code. rev-vdW-DF2 made the structures and vibrations, from starts that learned potentials proposed, and r²SCAN+rVV10, optB88-vdW and RPBE are single points on those structures. optB88-vdW is close kin to rev-vdW-DF2, so their agreement shows little, and RPBE has no dispersion, so it binds large fragments too weakly. A star marks what is adsorbed. Each fragment is alone in its cell on a clean face, where a film that grows is crowded and rough. Energies are electronic, with no zero-point energy unless they say so. The slab is Ta48N48, with its lowest 56 atoms held, in a cell of 1.12 nm² by 25 Å, with a dipole correction. Its k-mesh is 2×2 shifted for structures and 3×3 shifted for energies, which are extrapolated from a Gaussian smearing of 0.2 eV. Each energy had a search for lower electronic states. rev-vdW-DF2's also tested for a magnet, and the other methods have spin only where it found one. Wavenumbers are with the slab held still, so by the reduced mass the stretch of a bond to one of its atoms is too low, by up to about half where that atom is much the lighter. Reactants and products are each at their lowest found, and apart, from runs that aren't among those timed here. Atoms count as bonded within 1.22 times the sum of their covalent radii plus 0.1 Å, and hollows of different stacking aren't told apart.", "search": "The learned potential PET-MAD began 36 scans and 80 guesses with the bonds half made, and refined the lowest. DFT tried 1 of the lowest paths, and a lower one may exist. Moves between sites and conformers are taken to be faster than the step. One calculator jumped between all these structures, which is the likely cause of any warning on its trajectory's energy.", "known_errors": ["Against 15 barriers of small molecules on Ru, Rh, Ir and NiAl, derived from measurements (three are those of functionals that match molecular beams, one of them RPBE), the mean absolute error was 0.41 eV (46% of the mean size) in rev-vdW-DF2, 0.50 (55%) in r²SCAN+rVV10, 0.35 (39%) in optB88-vdW and 0.16 (18%) in RPBE. On average rev-vdW-DF2 put the 7 from the gas 0.56 eV (77%) too low, the 5 splittings on the surface 0.29 eV (31%) too low and the 3 recombinations 0.28 eV (22%) too high. In rev-vdW-DF2, 29 differences between them of over 0.2 eV (0.87 on average) were 58% off, and 86% had the right sign. So rev-vdW-DF2 missed our pass mark (0.2 eV and 25%, with differences under 50% off and 85% right in sign). RPBE met it. Trends between faces are barely tested. No measured case had a halogen, a precursor or a large ligand, or was on Mo or a silicide.", "In all 26 whole reactions that were checked against tabulated enthalpies (of metal halides, carbonyls and RuO₄), all four methods put the way from the gaseous precursor to the film too far uphill, by a mean 1.6 to 1.9 eV a molecule (47% to 57% of the mean size). Their spread doesn't show this error, and how it's shared among the steps is unknown.", "A random 162 steps were searched again on PET-MAD alone, about three times as hard and from another seed. In rev-vdW-DF2 its top was over 0.1 eV lower (about 14% of a typical barrier) in 24, and that much higher in 11. Only 10 of the lower ones were converged saddles that lead to the products, and those were at most 0.5 eV lower.", "As a test of the program alone, VASP made r²SCAN+rVV10 single points on the same structures for 1099 steps of smaller fragments without spin. Its barriers differed from our DFT code's by a mean 0.004 eV (0.6% of their mean size), and by at most 0.03."], "outcome": "On the lowest proposed path DFT couldn't converge this step's saddle, so the barrier is only an estimate, which may be too high or too low. The top is no stationary point: DFT relaxed it with its reacting coordinates held where PET-MAD's path was highest, and with springs on any other bond within the adsorbate that was about to part. ", "reaction_energy_eV": {"rev-vdW-DF2": 2.79, "r²SCAN+rVV10": 3.02, "optB88-vdW": 2.75, "RPBE": 2.88, "range": "0.27 eV, 9% of their mean size (0.27 eV without RPBE)", "signs": "agree"}, "in_rev-vdW-DF2": {"apart": {"TaNBr*": "Ta to 2 N and 4 Ta; N to 2 Ta", "H*": "H to 2 Ta", "TaN*": "Ta to 1 N and 4 Ta; N to 2 Ta", "HBr*": "Br to 1 Ta"}, "at_the_top": {"bonds_to_the_slab_Å": {"Ta1–N(s)": [1.96, 2.06], "Ta1–Ta(s)": [2.86, 2.95, 2.95, 3.52], "Br2–Ta(s)": [2.73], "N3–Ta(s)": [2.15, 2.28], "H4–Ta(s)": [2.22]}, "own_bonds_Å": {"Ta1–N3": 1.87, "Br2–H4": 1.48}, "bader_charge_e": -0.08, "bader_charges_e": {"Ta1": 1.55, "Br2": -0.23, "N3": -1.39, "H4": -0.01}, "work_function_eV": {"clean": 4.28, "with_it": 4.15}, "d_band_centre_of_the_bonded_atoms_when_clean_eV": 0.92, "moment_of_the_cell_μB": 0.9, "largest_move_of_a_slab_atom_Å": 0.2, "wavenumbers_cm-1": "486i 202i 57 87 96 149 176 229 265 441 701 1825"}}, "run_times": ["a search for a fragment's poses with the learned potential PET-MAD (99 atoms): 767 s on 16 vCPUs (Intel Xeon).", "a search for a step's saddles with the learned potential PET-MAD (100 atoms): 1,474 s on 16 vCPUs (Intel Xeon).", "rev-vdW-DF2 search for a saddle and its ends in our DFT code, with the learned potential PET-MAD choosing the steps (100 atoms): 2,860 s on 16 vCPUs (Intel Xeon).", "rev-vdW-DF2 relaxation of a slab in our DFT code (96 atoms): 72 s on 16 vCPUs (AMD EPYC).", "rev-vdW-DF2 single point on a slab in our DFT code, with a search for lower electronic states, 3 runs (96 to 100 atoms): 51 to 1,301 s each on 16 vCPUs (Intel Xeon).", "r²SCAN+rVV10 single point on a slab in our DFT code, with a search for lower electronic states, 2 runs (96 to 100 atoms): 514 to 8,791 s each on 16 vCPUs (Intel Xeon).", "optB88-vdW single point on a slab in our DFT code, with a search for lower electronic states, 2 runs (96 to 100 atoms): 78 to 832 s each on 16 vCPUs (AMD EPYC).", "RPBE single point on a slab in our DFT code, with a search for lower electronic states, 2 runs (96 to 100 atoms): 153 to 536 s each on 16 vCPUs (AMD EPYC, Intel Xeon).", "rev-vdW-DF2 force constants of an adsorbate by finite differences in our DFT code (100 atoms): 1,461 s on 16 vCPUs (Intel Xeon)."]}